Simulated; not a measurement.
{"formula": "Ag4PbCl6", "space_group": "Cm", "property": "refractive index and optical absorption", "method": {"name": "r²SCAN+rVV10 by independent particles, moved to HSE06's gap, without excitons, local fields, phonons or spin–orbit coupling", "program": "dft", "known_error": "In our tests on 54 crystals with direct gaps over 1.2 eV, it missed the refractive index measured below the gap by 3% on average, while Abbe numbers were about a quarter too high, and absorption near the edge was often only half the measured."}, "notes": ["If p, d or f levels of Pb form a band edge, spin–orbit coupling mixes them, which can brighten a weak or forbidden transition, though not one that parity forbids, and can shrink the spread between polarisations.", "The onsets share the error of HSE06's gap. In our tests on ten halides of Tl or Pb, HSE06 without spin–orbit coupling missed the measured gap by 0.3 eV on average, either way.", "In our tests on five halides of Tl or Pb, HSE06's gap with the coupling was 0.4 to 1.0 eV narrower than the measured one.", "Coordinates of k are in the reciprocal axes of the conventional cell.", "The remaining notes are on the crystal's structure and ground state.", "r²SCAN+rVV10 puts Cu's and Ag's filled d levels too high, so such a compound's gap is typically 1 to 2 eV too narrow, and can close.", "With spin–orbit coupling a gap in r²SCAN+rVV10 is usually too narrow, so it needn't be nearer the real one than the gap without."], "caution": "Some of these results are doubtful; see the notes after them.", "values": {"refractive_index_at_long_wavelengths": 2.09, "electronic_permittivity": 4.39, "refractive_index_at_589_nm": 2.17, "refractive_index_at_589_nm_by_polarisation": {"along b": 2.13, "nearly perpendicular to the ab plane": 2.17, "at 4° from a": 2.21}, "birefringence_at_long_wavelengths": 0.071, "birefringence_at_589_nm": 0.08, "abbe_number": 20, "onset_of_direct_absorption_at_1_per_μm_eV": 3.26, "onset_above_band_gap_eV": 0.47, "onset_of_direct_absorption_at_10_per_μm_eV": 4.4, "direct_absorption_at_589_nm_per_μm": 0, "efficiency_of_an_ideal_solar_cell_0.5_μm_thick_by_direct_absorption_percent": 2.5}, "structure": {"cell": {"a": 7.069, "b": 7.056, "c": 10.843, "beta": 109.41}, "sites": [["Ag", "2a", 0, 0, 0], ["Ag", "2a", 0.4462, 0, 0.9728], ["Ag", "4b", 0.3041, 0.2202, 0.6604], ["Pb", "2a", 0.6474, 0, 0.3111], ["Cl", "2a", 0.6057, 0, 0.7975], ["Cl", "2a", 1.068, 0, 0.7743], ["Cl", "4b", -0.0153, 0.2547, 0.4609], ["Cl", "4b", 0.3283, 0.2482, 0.117]], "relaxed_in": "r²SCAN+rVV10", "starting_structure": "a calculated one from the Alexandria database"}, "ground_state": {"method": "r²SCAN+rVV10", "program": "dft", "energy_above_hull_meV_per_atom": 67, "magnetic_order": "none"}, "notes_on_the_results": {"notes": ["Every transition is moved up by 0.86 eV, which makes the least direct gap 2.79 eV, as in HSE06. That is also its band gap.", "The transition across r²SCAN+rVV10's least direct gap, at the zone-boundary point k = (0, 0, 0.5), is forbidden or nearly so: its Kane energy 2|p|²/m is under 0.01 eV. The first transition at that point whose mean Kane energy is 1 eV or more lies 1.64 eV higher.", "Direct absorption that is under 1 per μm, but can still matter in a thick piece, begins at the least direct gap of 2.79 eV.", "Some polarisation reaches 1 per μm at 3.22 eV, and at 3.75 eV all of them do, a spread of 0.53 eV. The first polarisation lies along b and the last at 41° from a, 90° apart.", "Up to 10 eV, the mean ε₂, smoothed by 0.1 eV, has peaks of 4.9 at 6.1 eV and 5.0 at 8.6 eV.", "Sunlight (AM1.5G) offers 3.2 mA/cm² above the band gap of 2.79 eV, of which a film 500 nm thick on a mirror, with no reflection at its front, absorbs 1.1. With only the radiative loss of a perfect absorber with that gap, a film's efficiency would be 2.5%.", "Spin–orbit coupling, which is left out, narrows the least direct gap by 0.25 eV, and may move the onsets by as much. The Abbe number would be lower, with the edge so near to blue light.", "The remaining notes are on the crystal's structure and ground state.", "The crystal's relaxation moved far from the starting structure."]}, "run_times": {"this_property": ["HSE06 single point with band energies (11 atoms, 48 k-points, bands at 3 k-points): 55 s on 16 vCPUs (Intel Xeon).", "r²SCAN+rVV10 single point with independent-particle optics (11 atoms, 75 k-points, 114 bands, k·p interpolation between the k-points): 71 s on 4 vCPUs (Intel Xeon).", "r²SCAN+rVV10 single point with independent-particle optics (11 atoms, 75 k-points, 1 k-point for the optics, 20 empty bands): 71 s on 4 vCPUs (Intel Xeon).", "Together these used 24 vCPU-minutes."]}}